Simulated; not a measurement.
{"formula": "Cu2ZrSi", "space_group": "Cmcm", "property": "optical response and colour of a metal", "method": {"name": "r²SCAN", "program": "dft", "known_error": "In our tests on 21 metals, its reflectance near 633 nm missed the measured one by 4 percentage points in the median, but by 19 to 28 in copper, TiN and AuAl₂, and in an earlier test by 38 in VN."}, "notes": ["The spectrum is that of independent particles, without local fields or spin–orbit coupling. The free electrons' damping isn't calculated, but taken as 0.1 eV. The transitions between bands are smeared by 0.1 eV, and their lifetimes, which would smooth peaks and dips, are left out.", "A reflectance is a flat surface's at normal incidence, and the colour is that of its mirror reflection in daylight. They and ε are means over polarisations. The film is free-standing and has that mean ε, and the sunlight is AM1.5G. The sphere is far smaller than the wavelength, and a value for a range is a mean over photon energy.", "r²SCAN puts the filled d bands of Cu too high, so any transitions from them begin too low, in a true metal by some tenths of an eV.", "The lowest plasmon is taken as the first energy at which ε₁ rises through zero with an ε₂ under 2, or under 5 if that zero is sharp. The strongest peak of energy loss can lie far higher. Over 8 eV ε₁ often grazes zero, so the plasmon can be many eV wide, and another zero could have counted. Its energy hasn't been tested against measurement."], "values": {"unscreened_plasma_energy_of_free_electrons_eV": 3.34, "least_unscreened_plasma_energy_over_polarisations_eV": 2.92, "polarisation_of_plasmon_and_onset": "along a", "lowest_plasmon_eV": 17.16, "interband_onset_eV": null, "reflectance_percent": {"450 nm": 48, "550 nm": 52, "633 nm": 54, "650 nm": 55}, "permittivity_at_633_nm": {"ε1": 2.6, "ε2": 23}, "interband_ε2": {"0.5 eV": 20, "0.75 eV": 30, "1 eV": 31, "1.25 eV": 25, "1.5 eV": 27, "2 eV": 22, "3 eV": 15, "5 eV": 11}, "colour_CIELAB": {"L*": 77, "a*": 0, "b*": 3, "C*": 3}, "sunlight_absorbed_by_an_opaque_piece_percent": 47, "daylight_through_a_10_nm_film_percent": 22, "width_of_hyperbolic_range_eV": 0.0, "absorption_of_a_small_sphere_in_water_um2_per_um3": {"400 to 700 nm": 14, "700 to 1350 nm": 4.2}, "mean_interband_ε2_from_800_to_2500_nm": 27}, "structure": {"cell": {"a": 3.938, "b": 9.434, "c": 6.249}, "sites": [["Cu", "8f", 0, 0.129, 0.0544], ["Zr", "4c", 0, 0.4166, 0.25], ["Si", "4c", 0, 0.7044, 0.25]], "relaxed_in": "r²SCAN", "starting_structure": "a calculated one from the Alexandria database"}, "ground_state": {"method": "r²SCAN", "program": "dft", "energy_above_hull_meV_per_atom": 81, "magnetic_order": "none"}, "notes_on_the_results": {"notes": ["The free electrons' plasma energy is 3.34 eV (3.9 along a, 2.9 along b and 3.2 along c). The plasmon is given for light polarised along a, where the crystal conducts best. That polarisation's ε₁ first rises through zero at 0.62 eV, but with an ε₂ of 27 that is too damped to count as a plasmon. The lowest zero that is sharp, or has little loss, is the plasmon at 17.16 eV.", "Up to 8 eV, the mean ε₂ of the transitions between bands has a local peak of 32 at 0.9 eV. For light polarised along a, the ε₂ of the transitions between bands is already over 1 at 0.3 eV, the lowest energy that is looked at, so no onset is given. A clear window, in which it stays under 1 just above the plasmon, is looked for only where the plasmon lies under 5 eV.", "At 633 nm, depending on the polarisation, it reflects 54% along a, 56% along b and 53% along c, a contrast of 3 points.", "The absorption of a small sphere of it in water has no strong, clear peak between 0.5 and 5 eV, but rises to 44 μm² per μm³ by 5 eV. The sphere's plasmon needs ε₁ near −3.5 and a small ε₂.", "From 2.30 eV to 4.32 eV, ε₁ is negative for one polarisation and positive for another, and that is the widest of several such stretches. But to count as hyperbolic it has to be larger in size than ε₂ in both, and no such range is 0.05 eV wide. Within that stretch it comes nearest at 3.92 eV, where ε is 3.5 + 15i along a, 5.2 + 12i along b and −3.1 + 9.7i along c."]}, "run_times": {"this_property": ["r²SCAN single point with independent-particle optics (8 atoms, 540 k-points, 270-point k-mesh for the optics, 102 bands, k·p interpolation between the k-points): 1.8 min on 4 vCPUs (Intel Xeon)."]}}